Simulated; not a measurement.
{"formula": "Cu2CdSiS4", "space_group": "Pmn2_1", "property": "core-level shift in X-ray photoemission", "of": {"line": "Si 2p", "reference": "silicon, in space group 227"}, "method": {"name": "r²SCAN without spin–orbit coupling, with a core electron taken out of one atom in a supercell of 32 atoms, and the valence electrons relaxed (ΔSCF). Our own script subtracts the reference crystal's result", "program": "VASP 6.6.1, with our DFT code and pydefect 0.10.1 for a charged supercell's images", "known_error": "In our tests on 31 lines of mostly covalent crystals with a gap and no oxygen or halogen, it missed the measured shifts by 0.3 eV on average, usually too high, and by about 0.9 in diamond, AlN and ZnS, while in ionic oxides most shifts were about 1 eV too high."}, "notes": ["The hole leaves the supercell charged. The screening part includes a correction of +0.36 eV for its periodic images, with the electrons' permittivity of 6.6 to 7.0 that our DFT code gives in r²SCAN.", "Counted from the valence band's top, as the known error's measurements of such crystals are too, a shift tells as much of that top as of the atom's charge. Counted from the Fermi level, as most spectra are, the line would lie higher by up to that top's real distance from the conduction band. The top is r²SCAN's, whose error differs between kinds of state, so a small shift between two crystals with unlike tops may be the functional's.", "The reference is counted from its valence band's top, so the shift is higher than it would be from its Fermi level, by up to its gap. The reference's hole is corrected for its periodic images, and that is subtracted with it.", "A positive shift is a higher binding energy than the reference's. The initial-state part is from the level's depth in the ground state, and the screening part is positive where the hole is screened less well than in the reference. Satellites, vibrations and surfaces are left out.", "The level's depth is from the crystal's own cell, and the screening part from two runs of the supercell with the same settings, with the hole and without. There the hole's atom is a species of its own, and the others may have softer PAW files.", "The reference was calculated at its measured structure.", "The remaining notes are on the crystal's structure and ground state.", "r²SCAN puts Cu's and Ag's filled d levels too high, so such a compound's gap is typically 0.6 to 1.1 eV too narrow, and can close."], "values": {"binding_energy_from_the_valence_band_top_eV": 101.09, "binding_energy_shift_eV": 2.3, "initial_state_part_eV": 1.92, "screening_part_eV": 0.39, "counted_from": "the valence band's top", "reference_counted_from": "the valence band's top"}, "structure": {"cell": {"a": 7.61, "b": 6.439, "c": 6.241}, "sites": [["Cu", "4b", 0.2485, 0.1752, 0], ["Cd", "2a", 0, 0.3469, 0.4969], ["Si", "2a", 0, 0.6809, 0.9934], ["S", "2a", 0, 0.3589, 0.9041], ["S", "2a", 0, 0.7086, 0.3359], ["S", "4b", 0.2238, 0.8405, 0.8653]], "relaxed_in": "r²SCAN", "starting_structure": "a calculated one from the Materials Project"}, "ground_state": {"method": "r²SCAN", "program": "our DFT code", "energy_above_hull_meV_per_atom": 0, "magnetic_order": "none"}, "run_times": {"this_property": ["Our DFT code, r²SCAN DFPT permittivity and Born charges with their ground state (16 atoms, 72 k-points, 640-point k-mesh for the field's response in a reduced basis): 2.9 min on 16 vCPUs (AMD EPYC).", "Our DFT code, r²SCAN DFPT permittivity and Born charges with their ground state (2 atoms, 9×9×9 k-mesh, 10×10×10 k-mesh for the field's response in a reduced basis): 9 s on 4 vCPUs (Intel Xeon).", "pydefect, image-charge correction, 2 runs: 1 to 2 s each on 4 vCPUs (AMD EPYC).", "Its runs, timed or not, include those on its reference."]}}